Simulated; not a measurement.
{"formula": "Pa2UO7", "space_group": "R-3m", "property": "relaxed structure and formation energy", "method": {"name": "r²SCAN", "program": "dft", "known_error": "On compounds of Pa to Cm in our tests, with or without rVV10, it missed over 50 measured formation enthalpies by 0.07 to 0.08 eV per atom and 147 volumes by 2.2% on average. Its competing phases and elements may have used any of our builds. Put on one zero, their energies agreed within 0.13 meV per atom in nine of ten, but about one magnetic run in fifty ended in another state."}, "notes": ["A learned potential took the relaxation's first steps, and DFT finished it. No distortion of lower symmetry was looked for, except any that an order of spins or orbitals brings, so the crystal may be unstable against one.", "The hull is built from a list of measured and predicted phases of these elements, in the same method. Most of those were relaxed by a learned potential and then loosely by DFT, which in a few left the potential's cell as it was.", "In our tests the cohesive energies of Th to Cm missed by up to 1 eV per atom.", "A label such as O1 counts that element's sites, in the structure's order.", "The formation energy is relative to tetragonal Pa, α-U and O₂ molecules.", "Our list of phases has no other structure of this formula, so none was compared.", "Few compounds of Pa have been made, so a missing competing phase is likelier than usual.", "A partly filled 5f shell has several states in r²SCAN, and a calculation can end in one that is up to 0.1 eV per atom above the lowest, with another gap and another ranking of the magnetic orders.", "The moments on uranium are the spins alone, without the orbital moment, which opposes the spin and is usually as large or larger. The real moments on uranium, and their order, may be quite different, or they may vanish.", "Protactinium and uranium have no stable isotopes, so this crystal is radioactive.", "r²SCAN can choose the wrong magnetic order, or give one to a crystal that really has none."], "caution": "Some of these results are doubtful; see the notes after them.", "values": {"formation_energy_eV_per_atom": -3.794, "energy_above_hull_meV_per_atom": 7, "cohesive_energy_eV_per_atom": 7.6, "band_gap_eV": 0.5, "density_g_per_cm3": 9.92, "volume_Å3_per_atom": 13.6, "magnetic_order": "ferromagnetic", "kind_of_order_is_decided_in_this_method": false, "net_moment_μB_per_formula_unit": 2.0, "dimensions_of_bonding": 3, "is_polar": false, "nearest_neighbours_Å": {"Pa–O": 2.09, "U–O": 2.31}, "neighbours": {"Pa": "8 O at 2.09 to 2.39 Å [PaO₈ cube]", "U": "8 O (2 at 2.31 and 6 at 2.37 Å) [UO₈ cube]", "O1": "2 Pa at 2.09 Å (180° apart)", "O2": "1 U at 2.31 Å and 3 Pa at 2.39 Å", "O3": "3 Pa at 2.27 Å", "O4": "1 Pa at 2.35 Å and 3 U at 2.37 Å"}, "shortest_distances_of_other_pairs_Å": {"Pa–U": 3.86, "Pa–Pa": 3.87, "U–U": 3.87}, "lowest_mixture_of_other_formulas": [{"formula": "Pa2O5", "space_group": "R-3m", "share_of_atoms": 0.7, "formation_energy_eV_per_atom": -3.848, "structure_is_from": "our own calculations"}, {"formula": "UO2", "space_group": "Cmce", "share_of_atoms": 0.3, "formation_energy_eV_per_atom": -3.691, "structure_is_from": "our own calculations"}], "energy_above_that_mixture_meV_per_atom": 7}, "structure": {"cell": {"a": 3.873, "c": 31.409}, "sites": [["Pa", "6c", 0, 0, 0.4335], ["U", "3a", 0, 0, 0], ["O", "3b", 0, 0, 0.5], ["O", "6c", 0, 0, 0.0734], ["O", "6c", 0, 0, 0.2212], ["O", "6c", 0, 0, 0.3588]], "relaxed_in": "r²SCAN", "before_relaxation": {"source": "a calculated one from the Alexandria database", "space_group": "R-3m", "cell": {"a": 3.87, "c": 31.586}, "sites": [["Pa", "6c", 0, 0, 0.4335], ["U", "3a", 0, 0, 0], ["O", "3b", 0, 0, 0.5], ["O", "6c", 0, 0, 0.073], ["O", "6c", 0, 0, 0.2208], ["O", "6c", 0, 0, 0.3576]]}}, "notes_on_the_results": {"notes": ["Through its 8 O, Pa shares edges with 6 Pa and 3 U, and a corner with 1 Pa. Through its 8 O, U shares edges with 6 Pa and 6 U.", "The relaxed crystal is itself among the listed phases, one from Alexandria.", "The magnetic order is undecided, since an order that lay near or below parallel spins in rougher runs has no final run on this structure.", "A distortion to a lower symmetry strains the crystal by up to 0.7% and shifts atoms by up to 0.04 Å, which is averaged out in the structure that is given. Before that averaging, U has 8 O at 2.31 to 2.41 Å.", "Whether the band gap is direct is left open, since the calculated cell, of 40 atoms, is nearly 4 copies of a smaller one, whose bands it folds together. r²SCAN puts the filled 5f levels of uranium too high and the empty ones too low, so the real gap may be much wider than r²SCAN's, as it was by 1.5 to 2 eV in our tests of three dioxides.", "A further run with spin–orbit coupling isn't counted, since we couldn't show that it has the same state of the electrons.", "The bands are those of the cell of 40 atoms that gives the energy. It is made of copies or near copies of a smaller one, of 10 atoms, but a fresh run in that ended 1.7 meV per atom higher, with a gap of 0.42 eV on its own k-mesh. Such a difference can come from another state of the electrons, from a slight distortion that is lost, or from the k-mesh.", "A further start on the same structure and k-points, with the DFT code's light search for a lower state, ended 2.3 meV per atom higher. That search tries few states, and is no full test of this one's stability, so there may be a lower one, with other bands."]}, "run_times": {"relaxation_and_ground_state": ["The learned potential PET-OMat, first guess at the structure, which DFT may not use (10 atoms): 8 s on 4 vCPUs (AMD EPYC).", "r²SCAN single point, 10 runs: from 15 s (10 atoms, 169 k-points, light settings) to 85 s (20 atoms, 100 k-points, spin-polarised, light settings) on 4 vCPUs (Intel Xeon), summing to 7.9 min.", "r²SCAN relaxation, 5 runs (spin-polarised): from 33 s (10 atoms, 169 k-points, 10 steps) to 14 min (40 atoms, 40 k-points, 13 steps) on 16 vCPUs, summing to 35 min.", "r²SCAN relaxation (40 atoms, 40 k-points, spin-polarised, 9 steps): 34 min on 32 vCPUs (Intel Xeon).", "r²SCAN single point, 9 runs (spin-polarised): from 8 s (20 atoms, 100 k-points, light settings) to 4.5 min (40 atoms, 64 k-points, light settings) on 16 vCPUs, summing to 9.6 min.", "r²SCAN relaxation, with its SCF unconverged (40 atoms, 40 k-points, spin-polarised, 8 steps): 20 min on 16 vCPUs (Intel Xeon).", "r²SCAN single point with band energies, with its SCF unconverged (40 atoms, 72 k-points, bands at 145 k-points, spin-polarised): 8.6 min on 16 vCPUs (Intel Xeon).", "r²SCAN single point with band energies, 2 runs (40 atoms, 72 k-points, spin-polarised): 11 min (bands at 145 k-points) and 13 min (bands at 7 k-points) on 32 vCPUs (Intel Xeon).", "r²SCAN single point with band energies (10 atoms, 98 k-points, bands at 20 k-points, spin-polarised): 32 s on 4 vCPUs (Intel Xeon).", "r²SCAN+SOC single point with band energies, 2 runs (10 atoms, 98 k-points): 23 s (bands at 20 k-points) and 42 s (with a search for the band edges over many further k-points) on 16 vCPUs (Intel Xeon).", "r²SCAN single point with a light search for a lower state (40 atoms, 72 k-points, spin-polarised): 33 min on 16 vCPUs (Intel Xeon).", "Together these used 60 vCPU-hours."]}}